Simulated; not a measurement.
{"formula": "Sr2OsO6", "space_group": "P2_1/c", "property": "band gap", "method": {"name": "HSE06, without phonons or spin–orbit coupling, but for the values that name the coupling", "program": "dft", "known_error": "In our tests on 13 compounds of Ru, Rh or Os without moments, to which it gave under 2.3 eV, HSE06's gap was always wider than the measured one, by 0.35 eV on average."}, "notes": ["HSE06's band edges were sought on its k-mesh, at points where the ground state's bands lie at or near their edges, and where its own levels pointed to a narrower gap. So a place that symmetry doesn't fix is usually taken from those bands, and is only rough.", "The change that spin–orbit coupling makes to the gap is from HSE06 made self-consistent with it.", "Coordinates of k are in the reciprocal axes of the conventional cell."], "caution": "The crystal's structure or ground state is in some doubt; see the notes after the results.", "structure": {"cell": {"a": 5.603, "b": 6.391, "c": 9.037, "beta": 122.03}, "sites": [["Sr", "4e", 0.2863, 0.0878, 0.7458], ["Os", "2a", 0, 0, 0], ["O", "4e", 0.1047, 0.0484, 0.2268], ["O", "4e", 0.1938, 0.7485, 0.0656], ["O", "4e", 0.3212, 0.1398, 0.0419]], "relaxed_in": "r²SCAN", "starting_structure": "a calculated one from the Alexandria database"}, "values": {"band_gap_eV": 2.38, "gap_type": "indirect", "valence_top_at": "near k = (0, 0.33, 0)", "conduction_bottom_at": "Γ", "least_direct_gap_eV": 2.41, "least_direct_gap_at": "Γ", "band_gap_with_spin_orbit_eV": 2.29, "gap_type_with_spin_orbit": "indirect, but nearly direct", "least_direct_gap_with_spin_orbit_eV": 2.32}, "ground_state": {"method": "r²SCAN", "program": "dft", "energy_above_hull_meV_per_atom": 15, "band_gap_eV": 1.49, "band_gap_with_spin_orbit_eV": 1.41, "magnetic_order": "none"}, "notes_on_the_results": {"notes": ["The remaining notes are on the crystal's structure and ground state.", "The crystal lies 15 meV per atom above another structure of this formula, one built by analogy with a form of SrCaOsO₆, in space group P-3."]}, "run_times": {"this_property": ["HSE06 single point with band energies, 2 runs (18 atoms): 23 s (18 k-points, bands at 1 k-point) and 47 s (60 k-points, bands at 7 k-points) on 16 vCPUs (Intel Xeon).", "HSE06+SOC single point with band energies (18 atoms, 18 k-points, bands at 1 k-point): 2.0 min on 16 vCPUs (Intel Xeon).", "Together these used 51 vCPU-minutes."]}}